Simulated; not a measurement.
{"formula": "LaAu2Ge2", "space_group": "I4/mmm", "property": "sound speeds, the Debye temperature, and rough estimates of the thermal conductivity", "method": {"name": "Christoffel's equation for sound, starting from the crystal as relaxed in optB88-vdW", "program": "VASP 6.6.1", "run_in": "optB88-vdW", "by_quantity": ["Debye temperature, longitudinal speed of sound, transverse speed of sound: optB88-vdW, from the elastic constants"], "in_general": "The elastic constants, from strained cells in the ground state's own method, give the speeds and the Debye temperature. Cahill's model gives the conductivity of a glass, and Slack's formula a rough one for the crystal, with no scattering calculated and the anharmonicity guessed from Poisson's ratio. In our test on 51 measured crystals, with r²SCAN's elastic constants, Slack's was typically off by a factor of 2.6, either way. The ground state's own program gives the stresses. Our own scripts fit the elastic constants to them, and apply the published formulas."}, "caution": "Some of these results are doubtful; see the notes after them.", "structure": {"cell": {"a": 4.514, "c": 10.521}, "sites": [["La", "2a", 0, 0, 0], ["Au", "4d", 0, 0.5, 0.25], ["Ge", "4e", 0, 0, 0.3823]], "relaxed_in": "optB88-vdW", "starting_structure": "a calculated one from the Alexandria database"}, "values": {"longitudinal_sound_speed_of_a_polycrystal_in_km/s": 3.35, "shear_sound_speed_of_a_polycrystal_in_km/s": 1.56, "Debye_mean_of_the_sound_speeds_in_km/s": 1.75, "highest_sound_speed_in_any_direction_in_km/s": 3.58, "lowest_sound_speed_in_any_direction_in_km/s": 1.25, "acoustic_impedance_of_a_polycrystal_in_MRayl": 35.2, "Debye_temperature_from_the_elastic_constants_in_K": 188, "least_lattice_thermal_conductivity_at_300_K_by_Cahill's_model_in_W/(m_K)": 0.45, "lattice_thermal_conductivity_at_300_K_by_Slack's_formula_in_W/(m_K)": null}, "notes_on_the_results": {"notes": ["Sound, from the elastic constants by VASP's optB88-vdW: in a polycrystal 3.35 km/s lengthwise and 1.56 in shear, from a bulk modulus of 83.4 GPa, a shear modulus of 25.7 GPa and a density of 10.50 g/cm³. Its acoustic impedance is 35.2 MRayl.", "The three waves' speeds in km/s are 3.38, 1.71 and 1.37 along a; 3.51, 1.71 and 1.71 along c. Over all directions they range from 1.25 to 3.58.", "Debye temperature: 188 K, from a mean speed of 1.75 km/s, which is over the single crystal's directions and weights the slowest waves most.", "Cahill's model gives 0.45 W/(m K) at 300 K for the conductivity that its lattice would have as a glass, which is roughly the least that it could have.", "In optB88-vdW it is a metal, whose electrons carry and scatter heat, so Slack's estimate is left out.", "A strain moves atoms by up to 0.23 Å, so a constant may depend on the strain's size."]}, "run_times": {"this_calculation": ["The learned potential PET-OMat, finite-difference Hessian to precondition DFT's relaxation, 5 runs (5 atoms): 14 to 17 s each on 4 vCPUs, summing to 75 s.", "VASP, optB88-vdW relaxation in a fixed cell for the elastic constants, 5 runs (5 atoms, 15×15×15 k-mesh): from 7.3 min (2 steps) to 4.4 h (13 steps) on 16 vCPUs (AMD EPYC), summing to 6.9 h.", "VASP, optB88-vdW single point for the elastic constants (5 atoms, 15×15×15 k-mesh): 4.6 min on 16 vCPUs (AMD EPYC).", "Together these used 112 vCPU-hours."]}}